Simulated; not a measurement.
{"what": "The passage of one HF molecule from the gas through monolayer 1H-MoS₂ with a vacancy of one Mo and all its six S neighbours.", "series": ["Gases through monolayer 1H-MoS₂ with a vacancy of one Mo and all its six S neighbours (the gas changes)", "HF through openings in monolayer 1H-MoS₂ (the opening changes)", "HF through sheets with a vacancy of one metal and all its six chalcogen neighbours (the sheet changes)"], "method": "Plane-wave PAW DFT in VASP 6.6.1, with Gaussian smearing of 0.01 eV, and a correction of the energy for the cell's dipole. Structures, and every value that names no other method, are from r²SCAN+rVV10 on Γ alone, at its own lattice constant. Structures, paths and vibrations are on quicker settings (450 eV, coarser grids and softer datasets), and the values under energies are single points at 500 eV. At each minimum and top the next lower total moment was tried too. So was the next higher, if the free guest and the empty sheet have that much, if moments were opposed, or if the gap for turning a spin was under 1.2 eV. Where a low-lying state had two or more unpaired electrons on separate atoms, one start with those opposed was tried as well. The values of HSE06+D3(BJ), rev-vdW-DF2, RPBE+D3(0) are single points at those structures, from r²SCAN+rVV10's lowest spin state and any of another total within 0.4 eV, and not their own minima or saddles. D3 is added by the library dftd3, with no three-body term. Each value under energies includes the change that r²SCAN+rVV10 gave on a shifted 2×2 k-mesh. The periodic cell is neutral, with one guest, and the sheet free-standing, with no substrate or field. Spin is collinear, with no spin–orbit coupling. Energies are static, with no zero-point or thermal terms, except where they say so.", "search": "The learned potential PET-MAD-S 1.6 proposed the structures. It relaxed the gas from 36 random places and turns within the sheet, each at a fixed height and within 3.4 Å of the defect's middle, and from ten above it. From 5 of the lowest of those in which the gas and the sheet stayed whole, it pulled the gas out to both sides, which gave 1 whole way through. r²SCAN+rVV10 followed the lowest from end to end, by our own optimiser: each image was relaxed across the path, with a spring to its proposed place, and the saddles of any highest humps were then converged with no spring. A saddle's order was tested only in the gas's own vibrations. For its well, r²SCAN+rVV10 also relaxed the gas from just over that middle, in two turns. Minima were relaxed in r²SCAN+rVV10 with every atom free and the cell fixed. No way was tried on which the gas comes out in pieces or changes atoms with the sheet, and reactions weren't searched for, so a lower route or minimum may exist.", "lab_check": "This kind missed four of its five marks against measurements, in r²SCAN+rVV10, one of them only for want of two rates. The barriers out of bilayer silica's cage for Ar, Kr and Xe are 1% under, 11% over and 22% over those that we infer from release temperatures on Ru (Zhong et al., Adv. Funct. Mater. 29, 1806583), so their rise from Ar to Xe is 57% too steep. Ten wells on graphene are 19% deeper in all than values scaled from graphite's, and neon's twice as deep. Three wells' heights are within 4%. Of twelve measured limits on rates through perfect sheets, ten are met, and for two we have no rate. We found no measured barrier for a known vacancy, boundary or hole, so those are unchecked.", "known_errors": "The search can miss a lower path or minimum. Eight random cases were searched again, harder and from another seed: seven gave the same within 2 meV, and one a top 16% higher. In cells 1.8 times as large, three cases on graphene and h-BN had tops and wells within 7%. The other functionals are at the main one's lattice constant, so part of their spread is strain. In graphene and h-BN, RPBE gains about 0.8 eV for each Å by which the sheet's bonds lengthen in all, which can be most of a low barrier, and rev-vdW-DF2 a third of that. On the chalcogenides that turns the relaxations' noise into up to 0.01 eV, or all of helium's well. ", "definitions": "Energies count from the free, relaxed gas and the empty sheet, unless they say otherwise. The path runs from above the sheet to below it. A height is that of the gas's centre of mass over the sheet's middle plane, as that lies about the opening. A well is a minimum in which the gas is whole, and none of its atoms lies within 1.2 times their covalent radii's sum of one of the sheet's. A minimum that fails that test counts as bonded, but for a noble gas's. The energy that is simply called the well's is that of the lowest before the path's first hump, or where the faces are alike, of any deeper one after its last, whose mirror image would come first. One within the opening is any between the first and last humps, and can lie outside the sheet. The contacts are the shortest, and the tightest for the atoms' covalent radii, and needn't be whole shells. An element's widening is the mean move, away from the gas and within the sheet's plane, of its atom that is nearest to the gas and any up to 0.3 Å further. A tilt is the angle of the line from its F to its H from the upward normal.", "doubts": ["Some of these results are doubtful; see the notes after them."], "empty_sheet": {"cell": "Mo26S48", "lattice_constant_A": 3.176, "faces_are_alike": true, "widest_straight_channel_radius_to_the_nuclei_A": 3.09, "cell_moment_muB": {"r²SCAN+rVV10": 6.0, "HSE06+D3(BJ)": 6.0, "rev-vdW-DF2": 6.0, "RPBE+D3(0)": 6.0}, "largest_opposed_moments_in_the_atoms'_spheres_muB": {"HSE06+D3(BJ)": [1.12, -0.21]}, "gap_between_the_cells_levels_at_Γ_eV": {"r²SCAN+rVV10": 0.27, "HSE06+D3(BJ)": 0.69}, "about": "It was relaxed from the lowest form that an earlier search, in our DFT code, had found from starts near the plain cut. One whose atoms have hopped to other sites could be lower.", "largest_move_as_the_opening_relaxed_A": 0.31}, "free_gas": {"bonds_A": ["F–H 0.928"], "moment_muB": 0}, "outcome": "There is no barrier to give, as no path gave a reliable top. On the quicker settings the roughly relaxed images of one rise to about -0.06 eV from the free gas, though they may have skipped a higher point, or lie over a lower way. The search met a minimum in which the gas has broken, 3.09 eV under the free gas in r²SCAN+rVV10, which includes any change in the sheet's own form. The barrier to that wasn't calculated.", "energies": {"bonded_minimum_over_the_free_gas_eV": {"r²SCAN+rVV10": -3.09, "HSE06+D3(BJ)": -3.08, "rev-vdW-DF2": -2.99, "RPBE+D3(0)": -2.65}}, "bonded_minimum": {"height_A": 0.99, "from_the_axis_A": 1.6, "tilt_degrees": 115, "own_bonds_A": ["F–H 3.148"], "closest_contacts_A": ["F to Mo 2.07", "F to Mo 2.08", "H to Mo 1.87", "H to Mo 1.87"], "bader_charge_e": -1.15, "largest_move_of_a_sheet_atom_A": 0.16, "cell_moment_muB": {"r²SCAN+rVV10": 0.0, "HSE06+D3(BJ)": 2.0, "rev-vdW-DF2": 2.0, "RPBE+D3(0)": 2.0}, "largest_opposed_moments_in_the_atoms'_spheres_muB": {"r²SCAN+rVV10": [0.74, -0.52], "HSE06+D3(BJ)": [0.98, -0.78], "rev-vdW-DF2": [0.55, -0.3], "RPBE+D3(0)": [0.57, -0.36]}, "gap_between_the_cells_levels_at_Γ_eV": {"r²SCAN+rVV10": 0.36, "HSE06+D3(BJ)": 0.83}}, "structures": {"about": "Cartesian positions in Å, from r²SCAN+rVV10, of the guest and then of 24 of the sheet's atoms about its way.", "cell": [[14.29, 8.25, 0.0], [-14.29, 8.25, 0.0], [0.0, 0.0, 17.0]], "empty": ["Mo 3.09 -0.19 0.00", "S 4.69 -0.92 1.57", "S 4.69 -0.92 -1.57", "Mo -4.65 2.69 0.00", "S -2.93 1.67 1.52", "S -2.93 1.67 -1.52", "Mo -1.40 2.75 0.00", "S -1.55 4.52 1.56", "S -1.55 4.52 -1.56", "Mo 1.40 2.75 0.00", "S 2.93 1.67 1.52", "S 2.93 1.67 -1.52", "Mo 0.00 5.49 0.00", "S 1.55 4.52 1.56", "S 1.55 4.52 -1.56", "Mo 4.65 2.69 0.00", "Mo -1.74 -2.59 0.00", "S 0.00 -3.36 1.51", "S 0.00 -3.36 -1.51", "Mo 1.74 -2.59 0.00", "S 3.16 -3.60 -1.58", "S -4.69 -0.92 1.57", "S -4.69 -0.92 -1.57", "Mo -3.09 -0.19 0.00"], "bonded_minimum": ["F 0.01 1.72 1.06", "H 1.40 -0.77 -0.27", "Mo 3.11 -0.08 0.02", "S 4.71 -0.91 1.56", "S 4.69 -0.90 -1.56", "Mo -4.69 2.70 0.00", "S -3.05 1.71 1.57", "S -3.00 1.72 -1.54", "Mo -1.51 2.70 0.02", "S -1.58 4.51 1.57", "S -1.55 4.50 -1.55", "Mo 1.51 2.70 0.03", "S 3.07 1.73 1.57", "S 3.01 1.74 -1.54", "Mo 0.00 5.45 0.01", "S 1.58 4.51 1.57", "S 1.56 4.50 -1.54", "Mo 4.70 2.70 0.00", "Mo -1.63 -2.61 0.01", "S -0.01 -3.45 1.55", "S -0.01 -3.44 -1.54", "Mo 1.62 -2.61 0.01", "S 3.11 -3.59 -1.55", "S -4.71 -0.92 1.56", "S -4.69 -0.91 -1.56", "Mo -3.11 -0.09 0.01"]}, "notes_on_the_results": {"doubts": ["3 of the proposed minima didn't relax in DFT, and could be lower."]}, "run_times": ["r²SCAN+rVV10 relaxations of the perfect sheet's unit in VASP, at eight lattice constants (3 atoms): 1,317 s on 8 vCPUs (AMD EPYC).", "r²SCAN+rVV10 relaxation in VASP, with any trials of other spin states, 5 runs (74 to 76 atoms): 7,431 to 23,798 s each on 32 vCPUs (AMD EPYC, Intel Xeon).", "r²SCAN+rVV10 relaxation in VASP, with any trials of other spin states (2 atoms): 159 s on 8 vCPUs (Intel Xeon).", "a search for resting places and paths, by the learned potential PET-MAD-S 1.6 (76 atoms): 2,619 s on 8 vCPUs (Intel Xeon).", "r²SCAN+rVV10 relaxation of one image across its path, in VASP, 89 runs (76 atoms): 1,259 to 18,849 s each on 16 vCPUs (AMD EPYC, Intel Xeon).", "r²SCAN+rVV10 search for a saddle in VASP, which didn't settle, 4 runs (76 atoms): 10,313 to 16,633 s each on 32 vCPUs (AMD EPYC, Intel Xeon).", "single points in VASP, with any trials of other spin states, by r²SCAN+rVV10, rev-vdW-DF2, RPBE+D3(0), 2 runs (74 to 76 atoms): 20,838 to 23,780 s each on 16 vCPUs (AMD EPYC).", "single points in VASP, with any trials of other spin states, by r²SCAN+rVV10, HSE06+D3(BJ), 2 runs (74 to 76 atoms): 25,826 to 31,167 s each on 32 vCPUs (AMD EPYC, Intel Xeon).", "the guest's vibrations by finite differences, in r²SCAN+rVV10, in VASP (2 atoms): 469 s on 8 vCPUs (AMD EPYC).", "single points in VASP, with any trials of other spin states, by r²SCAN+rVV10, rev-vdW-DF2, RPBE+D3(0) (2 atoms): 498 s on 8 vCPUs (AMD EPYC).", "single points in VASP, with any trials of other spin states, by r²SCAN+rVV10, HSE06+D3(BJ) (2 atoms): 190 s on 8 vCPUs (AMD EPYC).", "single points in VASP, with any trials of other spin states, by r²SCAN+rVV10 (2 atoms): 62 s on 8 vCPUs (AMD EPYC)."]}